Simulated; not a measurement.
{"formula": "LaCu2Zn", "space_group": "P6_3/mmc", "property": "relaxed structure and formation energy", "method": {"name": "r²SCAN", "program": "dft", "known_error": "On alloys and other crystals with few anions or none in our tests, it missed measured formation enthalpies by 0.05 eV per atom and volumes by 1.5% on average. Its competing phases and elements may have used any of our builds. Put on one zero, their energies agreed within 0.13 meV per atom in nine of ten, but about one magnetic run in fifty ended in another state."}, "notes": ["A learned potential took the relaxation's first steps, and DFT finished it. No distortion of lower symmetry was looked for, except any that an order of spins or orbitals brings, so the crystal may be unstable against one.", "The hull is built from a list of measured and predicted phases of these elements, in the same method. Most of those were relaxed by a learned potential and then loosely by DFT, which in a few left the potential's cell as it was.", "In our tests the cohesive energies of 22 transition metals missed by 0.4 eV per atom on average, and a compound carries its elements' errors in proportion.", "The states at the Fermi level are averaged over about 0.1 eV.", "The formation energy is relative to double hcp La, fcc Cu and hcp Zn.", "Our list of phases has no other structure of this formula, so none was compared."], "structure": {"cell": {"a": 4.287, "c": 9.679}, "sites": [["La", "2c", "1/3", "2/3", 0.25], ["Cu", "4f", "1/3", "2/3", 0.5477], ["Zn", "2a", 0, 0, 0]], "relaxed_in": "r²SCAN", "before_relaxation": {"source": "a calculated one from the Alexandria database", "space_group": "P6_3/mmc", "cell": {"a": 4.343, "c": 9.597}, "sites": [["La", "2c", "1/3", "2/3", 0.25], ["Cu", "4f", "1/3", "2/3", 0.5521], ["Zn", "2a", 0, 0, 0]]}}, "values": {"formation_energy_eV_per_atom": -0.237, "energy_above_hull_meV_per_atom": 17, "cohesive_energy_eV_per_atom": 3.53, "band_gap_eV": 0.0, "states_at_fermi_level_per_eV_per_atom": 0.64, "unenhanced_sommerfeld_coefficient_mJ_per_K2_per_mol_of_atoms": 1.52, "density_g_per_cm3": 7.14, "volume_Å3_per_atom": 19.26, "magnetic_order": "none", "dimensions_of_bonding": 3, "is_polar": false, "nearest_neighbours_Å": {"Cu–Zn": 2.52, "La–Cu": 2.88}, "neighbours": {"La": "8 Cu (2 at 2.88 and 6 at 3.16 Å) and 6 Zn at 3.46 Å", "Cu": "3 Zn at 2.52 Å, 3 Cu at 2.64 Å and 4 La (1 at 2.88 and 3 at 3.16 Å)", "Zn": "6 Cu at 2.52 Å and 6 La at 3.46 Å [distorted icosahedron]"}, "lowest_mixture_of_other_formulas": [{"formula": "LaCu2", "space_group": "P6/mmm", "share_of_atoms": 0.5, "formation_energy_eV_per_atom": -0.195, "structure_is_from": "the Materials Project"}, {"formula": "LaCu2Zn3", "space_group": "P6/mmm", "share_of_atoms": 0.5, "formation_energy_eV_per_atom": -0.313, "structure_is_by_analogy": true}], "energy_above_that_mixture_meV_per_atom": 17}, "notes_on_the_results": {"notes": ["No lower state came from starting with parallel or opposed spins."]}, "run_times": {"relaxation_and_ground_state": ["The learned potential PET-MAD, first guess at the structure, which DFT may not use (8 atoms): 13 s on 4 vCPUs (AMD EPYC).", "r²SCAN single point, 7 runs (8 atoms): from 9 s (256 k-points, light settings) to 17 s (256 k-points, spin-polarised, light settings) on 4 vCPUs (AMD EPYC), summing to 94 s.", "r²SCAN single point, 3 runs (16 atoms, 128 k-points, spin-polarised, light settings): 12 to 21 s each on 16 vCPUs (AMD EPYC), summing to 51 s.", "r²SCAN relaxation (8 atoms, 324 k-points, 5 steps): 22 s on 4 vCPUs (AMD EPYC).", "r²SCAN single point with band energies (8 atoms, 324 k-points, bands at 128 k-points): 21 s on 4 vCPUs (AMD EPYC).", "Together these used 24 vCPU-minutes."]}}